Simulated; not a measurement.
{"formula": "BaRuZnGa2", "space_group": "P4/mmm", "property": "plasma frequency and Fermi velocity", "method": {"name": "r²SCAN", "program": "The DFT code and BoltzTraP2 26.3.1", "known_error": "In our tests on 28 metals, its plasma frequencies missed the measured ones by 13% in the median and were mostly too high, most of all in the magnets Fe and FeSn, at 1.7 and 2.6 times the measured."}, "notes": ["BoltzTraP2 interpolated the bands from 432 irreducible k-points. The sums over the Fermi surface are at 300 K, without spin–orbit coupling. The plasma frequency is Drude's, unscreened. All electrons are taken to have one mean free path λ, which isn't calculated. Correlations that make electrons heavier are left out."], "structure": {"cell": {"a": 4.805, "c": 4.948}, "sites": [["Ba", "1a", 0, 0, 0], ["Ru", "1d", 0.5, 0.5, 0.5], ["Zn", "1c", 0.5, 0.5, 0], ["Ga", "2e", 0, 0.5, 0.5]], "relaxed_in": "r²SCAN", "starting_structure": "a calculated one from the Open Quantum Materials Database"}, "values": {"plasma_frequency_eV": 3.31, "rms_fermi_velocity_1e5_m_per_s": 6.06, "resistivity_times_mean_free_path_1e-16_ohm_m2": 29.2, "lowest_plasma_frequency_eV": 3.17, "highest_plasma_frequency_eV": 3.37, "resistivity_times_mean_free_path_along_best_axis_1e-16_ohm_m2": 28.0, "resistivity_times_mean_free_path_along_worst_axis_1e-16_ohm_m2": 32.1}, "ground_state": {"method": "r²SCAN", "program": "dft", "energy_above_hull_meV_per_atom": 0, "magnetic_order": "none"}, "notes_on_the_results": {"notes": ["The plasma frequency is 3.37 eV in the ab plane and 3.17 along c, with a root mean square of 3.31. On their own k-mesh, these sums have 0.26 states per eV and atom at the Fermi level.", "The resistivity times λ is 28.0 × 10⁻¹⁶ Ω m² in the ab plane and 32.1 along c, with a harmonic mean of 29.2."]}, "run_times": {"this_property": ["r²SCAN single point with band energies, 4 runs (5 atoms, 392 k-points): from 15 s (bands at 180 k-points) to 30 s (bands at 320 k-points) on 4 vCPUs (AMD EPYC), summing to 88 s.", "r²SCAN single point with band energies (5 atoms, 392 k-points, bands at 432 k-points): 8 s on 16 vCPUs (AMD EPYC).", "BoltzTraP2, band interpolation and Boltzmann transport, 3 runs (5 atoms, 2 bands): from 5 s (75 irreducible k-points) to 8 s (432 irreducible k-points) on 4 vCPUs (Intel Xeon), summing to 19 s.", "Together these used 9.3 vCPU-minutes."]}}